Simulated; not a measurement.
{"material": "amorphous Al₀.₈In₀.₂O₁.₅ on 4H-SiC", "family": "amorphous insulators on GaN and silicon carbide", "design": {"channel": "4H-SiC", "host": "Al", "guest": "In", "share": 0.2, "nitrogen": 0}, "what": "one cell of amorphous Al₀.₈In₀.₂O₁.₅", "formula": "Al40In10O75", "method": "Quenched from the melt with the learned potential PET-MAD, which also gave the vibrations, and relaxed with its cell in r²SCAN (our DFT code). The gap with vibrations is from one snapshot, so its difference from the gap at rest is noisy. A gap is at Γ. It passes over one filled level for every 20 anions, and up to as many empty ones that are spread over fewer than ten atoms. Our DFT code is version 0.2.0, and VASP is version 6.6.1, in our patched build r10. PET-MAD gives forces in two ways, as the gradient of its energy and by a quicker direct prediction, which needn't agree with it. This cell was quenched with the gradient, and the glasses in the method's own check against measurements with the direct forces. The optical permittivity is from r²SCAN in VASP.", "check_against_measurements": {"summary": "Barriers for holes were compared with 18 photoemission values from three groups, mostly of simple oxides on GaN. A change of insulator within one group's values was 0.63 eV off, against 1.03 eV for predicting no change, but among the metal oxides alone it was hardly better than predicting no change. Barriers for electrons failed the same check (1.6 eV off, no better than no change), and oxynitrides, the interface's own dipole and the other properties are unchecked.", "properties": {"barrier for holes": {"bar": "missed, with an error in a change of 0.63 eV, where 0.5 was allowed and predicting no change gives 1.03", "least_change_taken_as_resolved": "0.65 eV"}}, "failed": {"barrier for electrons": "an error in a change of 1.63 eV, against a bar of 0.50 and 1.60 for predicting no change"}}, "known_limit": "Against 12 measured cases on GaN and SiC, ten of this method's conduction edges were within about 0.8 eV, as often high as low. MgO's was about 3 eV too low, and that of an oxide of Al and Ti 1.5 eV too high. So a change in the barrier for electrons between insulators was no better than predicting none.", "caveats": ["By our own rule, a cell is partly crystallised if its cations' strongest Bragg peak is over half a perfect crystal's. Glassy ones have 0.15 to 0.4 of it, and some lie between.", "The hybrid's gaps of these glasses can miss those of real films by about 2 eV either way. Silica's is 9.9 eV against a measured 8.9 (Afanas'ev and Stesmans, 2000), and MgO's barriers on GaN are 2.3 eV for holes and 0.1 for electrons, against a measured 1.2 and 2.8 (Supardan and colleagues, 2019)."], "quench_ps": 14.4, "partly_crystallised": false, "density_g_cm3": 3.796, "optical_permittivity_zz": 3.012, "gap_ev": {"r2scan": 3.07, "hse06": 4.177, "dielectric_dependent_pbe0": 5.739, "dielectric_dependent_pbe0_with_vibrations": 5.491}, "cations": {"Al": {"anions_around": 4.55, "median_bond_angstrom": 1.808}, "In": {"anions_around": 5.1, "median_bond_angstrom": 2.117}}, "largest_force_left_ev_angstrom": 0.037, "structure_from_learned_potential": {"lattice_angstrom": [[11.466, 0.0, 0.0], [0.0, 11.466, 0.0], [0.0, 0.0, 11.466]], "sites_fractional": [["Al", 0.9664, 0.6064, 0.2525], ["O", 0.2346, 0.4924, 0.5837], ["O", 0.0792, 0.1734, 0.7073], ["O", 0.8576, 0.8421, 0.6924], ["Al", 0.8675, 0.444, 0.9266], ["Al", 0.5831, 0.1012, 0.5438], ["O", 0.4457, 0.1526, 0.0158], ["In", 0.953, 0.7529, 0.0408], ["Al", 0.5258, 0.9007, 0.7398], ["Al", 0.7136, 0.0606, 0.7807], ["Al", 0.5678, 0.4389, 0.1974], ["O", 0.2704, 0.0816, 0.8252], ["O", 0.4626, 0.3664, 0.752], ["O", 0.481, 0.0336, 0.2455], ["O", 0.1241, 0.1775, 0.463], ["Al", 0.2217, 0.6235, 0.6735], ["Al", 0.2111, 0.9932, 0.9371], ["O", 0.1173, 0.817, 0.4214], ["Al", 0.6295, 0.0768, 0.2629], ["Al", 0.1912, 0.2174, 0.8093], ["O", 0.6763, 0.1427, 0.1287], ["Al", 0.8497, 0.362, 0.222], ["O", 0.2602, 0.3304, 0.9016], ["O", 0.6001, 0.7392, 0.4024], ["O", 0.0432, 0.736, 0.1955], ["O", 0.3772, 0.6393, 0.696], ["O", 0.7211, 0.4211, 0.1586], ["In", 0.1488, 0.4085, 0.2619], ["O", 0.592, 0.8008, 0.6354], ["O", 0.2796, 0.0699, 0.3179], ["In", 0.9515, 0.7614, 0.4988], ["O", 0.126, 0.5906, 0.3461], ["O", 0.0616, 0.3984, 0.4326], ["Al", 0.1584, 0.7369, 0.2981], ["O", 0.2014, 0.7794, 0.6597], ["O", 0.4394, 0.8224, 0.8322], ["O", 0.6304, 0.59, 0.2411], ["O", 0.0111, 0.7049, 0.8794], ["O", 0.9694, 0.4561, 0.2295], ["Al", 0.039, 0.56, 0.8436], ["Al", 0.5742, 0.3874, 0.6393], ["O", 0.916, 0.0871, 0.0152], ["O", 0.3528, 0.6663, 0.0049], ["In", 0.3247, 0.0751, 0.1432], ["Al", 0.9294, 0.9874, 0.9063], ["Al", 0.3532, 0.7874, 0.1018], ["In", 0.4502, 0.7269, 0.548], ["Al", 0.5823, 0.0837, 0.017], ["Al", 0.619, 0.8449, 0.1505], ["Al", 0.694, 0.8266, 0.9333], ["O", 0.6827, 0.7341, 0.0625], ["O", 0.4284, 0.6008, 0.4213], ["O", 0.4813, 0.4146, 0.0643], ["O", 0.8814, 0.6481, 0.374], ["O", 0.6038, 0.9332, 0.0282], ["O", 0.8978, 0.2531, 0.1292], ["Al", 0.4109, 0.6754, 0.8505], ["O", 0.0509, 0.6273, 0.5889], ["O", 0.7439, 0.5243, 0.9664], ["Al", 0.8537, 0.98, 0.5962], ["Al", 0.0357, 0.1817, 0.062], ["O", 0.8676, 0.6283, 0.1344], ["O", 0.0664, 0.2481, 0.9157], ["O", 0.0175, 0.4696, 0.9688], ["O", 0.8689, 0.0609, 0.7847], ["Al", 0.6488, 0.5616, 0.8524], ["Al", 0.7259, 0.5871, 0.1094], ["O", 0.0736, 0.9361, 0.8849], ["Al", 0.2683, 0.1929, 0.4144], ["Al", 0.6659, 0.3047, 0.4306], ["O", 0.6481, 0.1526, 0.3924], ["O", 0.676, 0.1395, 0.9079], ["O", 0.4248, 0.5313, 0.2272], ["O", 0.2857, 0.7535, 0.2304], ["In", 0.9291, 0.2416, 0.7704], ["O", 0.3508, 0.8653, 0.4705], ["In", 0.9497, 0.2705, 0.4748], ["O", 0.1809, 0.5592, 0.8025], ["Al", 0.4196, 0.4412, 0.3953], ["Al", 0.1468, 0.3767, 0.003], ["O", 0.4486, 0.4115, 0.545], ["In", 0.4386, 0.3135, 0.9211], ["In", 0.716, 0.5951, 0.4214], ["O", 0.3938, 0.1299, 0.4963], ["O", 0.3106, 0.9177, 0.0331], ["Al", 0.3394, 0.389, 0.6496], ["O", 0.6749, 0.4646, 0.7353], ["Al", 0.3386, 0.0985, 0.6584], ["Al", 0.3668, 0.5285, 0.0827], ["O", 0.2257, 0.4767, 0.0968], ["Al", 0.7334, 0.7516, 0.6857], ["O", 0.6873, 0.9258, 0.2635], ["Al", 0.4098, 0.0001, 0.3938], ["O", 0.8105, 0.317, 0.3637], ["O", 0.6889, 0.4451, 0.5166], ["O", 0.7874, 0.6334, 0.5991], ["O", 0.0229, 0.9284, 0.5922], ["Al", 0.2073, 0.8744, 0.5355], ["O", 0.8065, 0.8816, 0.4782], ["O", 0.9246, 0.1089, 0.546], ["Al", 0.6684, 0.8785, 0.4123], ["O", 0.1291, 0.2842, 0.1317], ["O", 0.6579, 0.9244, 0.8156], ["O", 0.552, 0.3731, 0.3361], ["O", 0.2221, 0.0147, 0.5985], ["Al", 0.1118, 0.5248, 0.4915], ["O", 0.8278, 0.2991, 0.9119], ["O", 0.7001, 0.7053, 0.8277], ["O", 0.6136, 0.2521, 0.5777], ["Al", 0.4912, 0.6632, 0.2904], ["O", 0.9039, 0.5051, 0.785], ["O", 0.2851, 0.2475, 0.6761], ["Al", 0.7954, 0.1905, 0.0265], ["O", 0.71, 0.0481, 0.6276], ["O", 0.4828, 0.0391, 0.6819], ["O", 0.5063, 0.5655, 0.8868], ["O", 0.5539, 0.9685, 0.4588], ["Al", 0.08, 0.0838, 0.5795], ["O", 0.2995, 0.3406, 0.3609], ["In", 0.0426, 0.8211, 0.7433], ["Al", 0.808, 0.483, 0.6548], ["O", 0.8799, 0.3465, 0.6288], ["O", 0.8446, 0.8708, 0.9576], ["O", 0.4884, 0.7789, 0.1855], ["O", 0.1579, 0.0776, 0.056]]}, "structure_after_r2scan": {"lattice_angstrom": [[11.282, 0.147, -0.06], [0.147, 11.707, 0.233], [-0.06, 0.233, 11.357]], "sites_fractional": [["Al", 0.9732, 0.6016, 0.2561], ["O", 0.236, 0.4879, 0.5933], ["O", 0.0778, 0.1729, 0.7083], ["O", 0.861, 0.8409, 0.6843], ["Al", 0.865, 0.4422, 0.9243], ["Al", 0.58, 0.1045, 0.5376], ["O", 0.4429, 0.1537, 0.0157], ["In", 0.9566, 0.7499, 0.0413], ["Al", 0.5252, 0.898, 0.7371], ["Al", 0.7093, 0.0584, 0.7732], ["Al", 0.5674, 0.4447, 0.1986], ["O", 0.2705, 0.0805, 0.8283], ["O", 0.468, 0.3635, 0.7546], ["O", 0.4775, 0.0341, 0.2456], ["O", 0.1264, 0.1808, 0.466], ["Al", 0.2175, 0.6226, 0.6725], ["Al", 0.2096, 0.993, 0.9409], ["O", 0.1189, 0.8097, 0.4211], ["Al", 0.6267, 0.0763, 0.2628], ["Al", 0.1916, 0.2172, 0.8096], ["O", 0.6739, 0.141, 0.1245], ["Al", 0.8528, 0.3618, 0.2223], ["O", 0.26, 0.3283, 0.8975], ["O", 0.5962, 0.7424, 0.4003], ["O", 0.0534, 0.7291, 0.1941], ["O", 0.3759, 0.6423, 0.6927], ["O", 0.7224, 0.4271, 0.1618], ["In", 0.1514, 0.4028, 0.2611], ["O", 0.5912, 0.8025, 0.6324], ["O", 0.2768, 0.0774, 0.3217], ["In", 0.9508, 0.7543, 0.4981], ["O", 0.1295, 0.5852, 0.3483], ["O", 0.0633, 0.3984, 0.4375], ["Al", 0.1657, 0.7289, 0.3031], ["O", 0.1961, 0.7779, 0.662], ["O", 0.4338, 0.8222, 0.8285], ["O", 0.6243, 0.5923, 0.2388], ["O", 0.0039, 0.7031, 0.8777], ["O", 0.9727, 0.4537, 0.2298], ["Al", 0.0367, 0.5619, 0.844], ["Al", 0.5795, 0.3859, 0.6389], ["O", 0.9152, 0.0906, 0.0175], ["O", 0.3438, 0.6693, 0.0054], ["In", 0.3213, 0.0794, 0.1444], ["Al", 0.9281, 0.9901, 0.9138], ["Al", 0.3522, 0.7853, 0.1014], ["In", 0.4506, 0.7271, 0.5443], ["Al", 0.5813, 0.0827, 0.0109], ["Al", 0.6222, 0.8465, 0.1485], ["Al", 0.6969, 0.8267, 0.9311], ["O", 0.6861, 0.7369, 0.0624], ["O", 0.4281, 0.6003, 0.4225], ["O", 0.4805, 0.4154, 0.0665], ["O", 0.8837, 0.6424, 0.3751], ["O", 0.6056, 0.9355, 0.0234], ["O", 0.8973, 0.2535, 0.1308], ["Al", 0.4026, 0.6787, 0.8479], ["O", 0.0573, 0.6226, 0.5884], ["O", 0.7447, 0.5273, 0.9671], ["Al", 0.8557, 0.9789, 0.5837], ["Al", 0.0351, 0.1829, 0.0646], ["O", 0.8714, 0.6279, 0.1372], ["O", 0.0644, 0.2499, 0.9153], ["O", 0.0156, 0.4656, 0.9684], ["O", 0.8672, 0.0608, 0.787], ["Al", 0.6463, 0.5662, 0.8509], ["Al", 0.7276, 0.5896, 0.1097], ["O", 0.0734, 0.9342, 0.8904], ["Al", 0.2719, 0.1959, 0.4172], ["Al", 0.6684, 0.3038, 0.4305], ["O", 0.6442, 0.1572, 0.3873], ["O", 0.6707, 0.1387, 0.8976], ["O", 0.4191, 0.53, 0.2269], ["O", 0.3019, 0.735, 0.241], ["In", 0.9236, 0.2371, 0.7751], ["O", 0.3471, 0.8698, 0.4702], ["In", 0.9526, 0.2738, 0.4826], ["O", 0.1828, 0.565, 0.8095], ["Al", 0.4198, 0.4445, 0.3942], ["Al", 0.1473, 0.3732, 0.0007], ["O", 0.4501, 0.4093, 0.5449], ["In", 0.4422, 0.3152, 0.926], ["In", 0.7114, 0.5963, 0.416], ["O", 0.401, 0.1307, 0.4971], ["O", 0.3069, 0.9171, 0.0413], ["Al", 0.3432, 0.3827, 0.652], ["O", 0.6717, 0.471, 0.735], ["Al", 0.339, 0.0962, 0.6663], ["Al", 0.3633, 0.5282, 0.0786], ["O", 0.2242, 0.4712, 0.0922], ["Al", 0.7359, 0.7524, 0.683], ["O", 0.6859, 0.9268, 0.2612], ["Al", 0.4075, 0.0023, 0.3963], ["O", 0.8129, 0.3153, 0.3649], ["O", 0.6932, 0.4464, 0.5169], ["O", 0.7864, 0.6366, 0.5958], ["O", 0.0302, 0.9315, 0.5868], ["Al", 0.1996, 0.8783, 0.5377], ["O", 0.8103, 0.8816, 0.4695], ["O", 0.9236, 0.1101, 0.5438], ["Al", 0.6658, 0.8762, 0.4113], ["O", 0.1337, 0.2792, 0.1325], ["O", 0.6601, 0.922, 0.8103], ["O", 0.5536, 0.3765, 0.3382], ["O", 0.227, 0.0138, 0.6021], ["Al", 0.1145, 0.5184, 0.495], ["O", 0.8195, 0.3021, 0.9129], ["O", 0.7012, 0.7069, 0.8273], ["O", 0.6193, 0.2513, 0.5784], ["Al", 0.4705, 0.667, 0.284], ["O", 0.9025, 0.5079, 0.7826], ["O", 0.2885, 0.2444, 0.6765], ["Al", 0.7929, 0.1926, 0.0284], ["O", 0.7112, 0.0443, 0.6193], ["O", 0.4863, 0.0395, 0.6863], ["O", 0.5025, 0.5707, 0.8903], ["O", 0.5558, 0.9718, 0.457], ["Al", 0.0814, 0.0847, 0.5824], ["O", 0.3022, 0.3417, 0.3633], ["In", 0.0423, 0.8265, 0.7486], ["Al", 0.8064, 0.4856, 0.6525], ["O", 0.8803, 0.3493, 0.6335], ["O", 0.8466, 0.8729, 0.9606], ["O", 0.4907, 0.7818, 0.1772], ["O", 0.1551, 0.0772, 0.0564]]}, "run_times": ["r²SCAN and HSE06 on the channel's crystal in our DFT code (8 atoms): 8 s on 16 vCPUs (Intel Xeon).", "melt and quench of the insulator on the channel with PET-MAD, 10 runs (295 atoms): 730 to 3,241 s each on 16 vCPUs (AMD EPYC, Intel Xeon).", "r²SCAN relaxation of the stack in our DFT code, 10 runs (391 atoms): 128 to 475 s each on 16 vCPUs (AMD EPYC, Intel Xeon).", "melt, quench and vibrations of the glass with PET-MAD, on its energy's gradient, 6 runs (125 atoms): 5,043 to 5,332 s each on 4 vCPUs (AMD EPYC).", "r²SCAN relaxation of the glass in our DFT code, 6 runs (125 atoms): 75 to 488 s each on 16 vCPUs (AMD EPYC, Intel Xeon).", "levels of the glass in our DFT code, once with HSE06 and twice with dielectric-dependent PBE0, 6 runs (125 atoms): 154 to 450 s each on 16 vCPUs (AMD EPYC, Intel Xeon)."]}